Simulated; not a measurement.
{"material": "BiAlO₃/YAl₀.₇₅Ga₀.₂₅O₃ on BiAlO₃(001)", "family": "junctions of perovskite oxides", "design": {"substrate": "BiAlO3", "face": "001", "first": "BiAlO3", "second": "YAl0.75Ga0.25O3"}, "junction": "BiAlO₃/YAl₀.₇₅Ga₀.₂₅O₃ on BiAlO₃(001)", "structure": "perovskite", "substrate": "BiAlO₃", "face": "(001)", "method": {"program": "dft", "version": "0.2.0 for most permittivities and relaxations of superlattices", "settings": "PAW at 520 eV. Each layer is relaxed in r²SCAN as a strained bulk crystal. Its band edges are those of a dielectric-dependent hybrid, which is PBE0 with its share of exact exchange set once to the inverse of the layer's electronic permittivity in r²SCAN. r²SCAN adds the shifts from a finer k-mesh and from spin–orbit coupling. The potentials at the atoms of an r²SCAN superlattice line up the two layers, whose middles are held while the interfaces relax, and the barriers are the mean of its two interfaces'."}, "check_against_measurements": {"summary": "The barrier for holes was compared with five measured junctions (Schafranek et al., 2011; Treske et al., 2015; Baniecki et al., 2017; Kim et al., 2019; Hoffmann et al., 2026), which are too few for a verdict. Two of the five are photoemission values that their authors think 0.3 and 0.4 eV too small, and two more junctions were left out since laboratories disagree. Its mean error was 0.58 eV in a value, more than the measured values' mean size of 0.34 eV, and 0.43 eV in a change between two junctions, which beats predicting no change (0.73 eV) only through one of the five. Two barriers calculated as 1.1 eV were measured as 0.16 and 0.30 eV, and one calculated as −0.54 eV as 0.15 eV. HSE06, which hadn't been chosen beforehand, did better on the same five, with 0.37 eV in a value and 0.16 eV in a change. The barrier for electrons did worse than predicting no change, with a mean error of 1.2 eV on six junctions, whose values were derived from valence offsets and gaps, or from tunnelling fits that their authors call underestimates (Kim et al., 2017 and 2019; Cho et al., 2021). Alloys and the gaps are unchecked.", "properties": {"barrier for holes": {"bar": "missed, with too few cases, an error in a change of 0.43 eV, against a bar of 0.35 and 0.73 for predicting no change, and an error in a value of 0.58 eV, against a bar of 0.17", "least_change_taken_as_resolved": "0.75 eV"}}, "failed": {"barrier for electrons": "an error in a change of 0.83 eV, against a bar of 0.13 and 0.27 for predicting no change"}}, "warnings": "An alloy is one small ordered cell, the interfaces are undoped, and the atoms don't vibrate. Whether a layer could be grown, or would relax its strain, separate or take another structure, is untested. Each bulk layer keeps a centre of inversion, so a ferroelectric is calculated unpolarised. The superlattice's free planes can polarise. In five junctions with a titanate, barring their moves in the plane changed the r²SCAN line-up by up to 0.05 eV. Relaxed in the DFT code's r²SCAN, eleven alloys' lattice constants lay from 0.1% below to 0.8% above the interpolated ones, so an alloy's strains can be out by that much. Two B cations in equal amounts are in rock-salt order, whose gap may be far from a random alloy's. The layers share an AO plane at one interface and a BO₂ plane at the other, and the barriers are the mean of the two. Those planes leave no charge even where the cations' valences differ, so any electron gas is left out.", "definitions": "The barrier for electrons is the second layer's conduction edge less the first's, and that for holes is the first's valence edge less the second's. Of the four methods, the last is the result, and the only one that the check against measurements speaks of. The substrate only sets the lattice in the plane. Strain is positive under tension, against a lattice that in an alloy is interpolated linearly between calculated ones.", "barriers_from_the_first_layer_into_the_second_eV": {"r²SCAN": {"electrons": 2.462, "holes": 0.803}, "HSE06": {"electrons": 2.657, "holes": 1.024}, "dielectric-dependent hybrid": {"electrons": 2.89, "holes": 1.504}, "that hybrid with spin–orbit coupling": {"electrons": 3.473, "holes": 1.456}}, "calculated_alignment": "straddling (type I)", "layers": [{"material": "BiAlO₃", "is_an_ordered_model_of_an_alloy": false, "strains_along_the_cell_vectors_in_the_plane_percent": [0.0, 0.0], "principal_strains_in_the_plane_percent": [0.0, 0.0], "strain_along_the_growth_percent": -0.19, "mean_bonds_A": {"Al–O": 1.921}, "mean_B_O_B_angles_degrees": {"in the plane": 159.6, "across the plane": 159.1}, "electronic_permittivity_r2scan": 6.09, "share_of_exact_exchange": 0.164, "orbitals_of_the_edges_r2scan": {"valence": {"O 2s": 0.009, "O 2p": 0.839, "Bi 6s": 0.131, "Bi 6p": 0.014}, "conduction": {"O 2s": 0.128, "O 2p": 0.141, "Al 3s": 0.007, "Bi 6p": 0.723}}, "gap_eV": {"r²SCAN": 2.832, "HSE06": 3.427, "dielectric-dependent hybrid": 3.518, "that hybrid with spin–orbit coupling": 2.973}, "structure_before_relaxing_A": {"symbols": ["O", "O", "O", "O", "O", "O", "O", "O", "O", "O", "O", "O", "Al", "Al", "Al", "Al", "Bi", "Bi", "Bi", "Bi"], "cell": [[5.35, 0.0, 0.0], [0.0, 5.35, 0.0], [0.0, 0.0, 7.565]], "positions": [[1.20375, 1.47125, -0.189151], [3.87875, 1.20375, 0.189151], [1.47125, 4.14625, -0.189151], [4.14625, 3.87875, 0.189151], [0.267463, 0.0, 1.89125], [2.407537, 2.675, 1.89125], [1.20375, 1.47125, 3.971651], [3.87875, 1.20375, 3.593349], [1.47125, 4.14625, 3.971651], [4.14625, 3.87875, 3.593349], [-0.267463, 0.0, 5.67375], [2.942463, 2.675, 5.67375], [0.0, 0.0, 0.0], [2.675, 2.675, 0.0], [0.0, 0.0, 3.7825], [2.675, 2.675, 3.7825], [2.675, 0.0, 1.89125], [0.0, 2.675, 1.89125], [2.675, 0.0, 5.67375], [0.0, 2.675, 5.67375]]}, "structure_after_relaxing_A": {"symbols": ["O", "O", "O", "O", "O", "O", "O", "O", "O", "O", "O", "O", "Al", "Al", "Al", "Al", "Bi", "Bi", "Bi", "Bi"], "cell": [[5.35, 0.0, 0.0], [0.0, 5.35, 0.0], [0.0, 0.0, 7.550811]], "positions": [[1.175559, 1.497619, 7.298519], [3.850559, 1.177381, 0.252291], [1.499441, 4.172619, 7.298519], [4.174441, 3.852381, 0.252291], [0.338958, 0.077203, 1.887703], [2.336042, 2.752203, 1.887703], [1.175559, 1.497619, 4.027697], [3.850559, 1.177381, 3.523114], [1.499441, 4.172619, 4.027697], [4.174441, 3.852381, 3.523114], [5.011042, -0.077203, 5.663108], [3.013958, 2.597797, 5.663108], [0.0, 0.0, 0.0], [2.675, 2.675, 0.0], [0.0, 0.0, 3.775405], [2.675, 2.675, 3.775405], [2.707446, -0.194216, 1.887703], [-0.032446, 2.480784, 1.887703], [2.642554, 0.194216, 5.663108], [0.032446, 2.869216, 5.663108]]}}, {"material": "YAl₀.₇₅Ga₀.₂₅O₃", "is_an_ordered_model_of_an_alloy": true, "strains_along_the_cell_vectors_in_the_plane_percent": [1.44, 1.44], "principal_strains_in_the_plane_percent": [1.44, 1.44], "strain_along_the_growth_percent": -1.38, "mean_bonds_A": {"Al–O": 1.924, "Ga–O": 1.979}, "mean_B_O_B_angles_degrees": {"in the plane": 151.2, "across the plane": 149.3}, "electronic_permittivity_r2scan": 3.93, "share_of_exact_exchange": 0.255, "orbitals_of_the_edges_r2scan": {"valence": {"O 2p": 0.983, "Y 4p": 0.006, "Y 4d": 0.009}, "conduction": {"O 2s": 0.072, "O 2p": 0.083, "Al 3s": 0.007, "Ga 4s": 0.018, "Y 5s": 0.035, "Y 4d": 0.778}}, "gap_eV": {"r²SCAN": 6.097, "HSE06": 7.109, "dielectric-dependent hybrid": 7.911, "that hybrid with spin–orbit coupling": 7.902}, "structure_before_relaxing_A": {"symbols": ["O", "O", "O", "O", "O", "O", "O", "O", "O", "O", "O", "O", "Al", "Al", "Al", "Ga", "Y", "Y", "Y", "Y"], "cell": [[5.35, 0.0, 0.0], [0.0, 5.35, 0.0], [0.0, 0.0, 7.394251]], "positions": [[1.20375, 1.47125, -0.18487], [3.87875, 1.20375, 0.18487], [1.47125, 4.14625, -0.18487], [4.14625, 3.87875, 0.18487], [0.26748, 0.0, 1.848563], [2.40752, 2.675, 1.848563], [1.20375, 1.47125, 3.881996], [3.87875, 1.20375, 3.512255], [1.47125, 4.14625, 3.881996], [4.14625, 3.87875, 3.512255], [-0.26748, 0.0, 5.545688], [2.94248, 2.675, 5.545688], [0.0, 0.0, 0.0], [2.675, 2.675, 0.0], [0.0, 0.0, 3.697125], [2.675, 2.675, 3.697125], [2.675, 0.0, 1.848563], [0.0, 2.675, 1.848563], [2.675, 0.0, 5.545688], [0.0, 2.675, 5.545688]]}, "structure_after_relaxing_A": {"symbols": ["O", "O", "O", "O", "O", "O", "O", "O", "O", "O", "O", "O", "Al", "Al", "Al", "Ga", "Y", "Y", "Y", "Y"], "cell": [[5.35, 0.0, 0.0], [0.0, 5.35, 0.0], [0.00169, 0.00223, 7.354813]], "positions": [[1.114325, 1.566217, 7.012807], [3.787908, 1.108014, 0.346495], [1.563783, 4.244215, 7.008318], [4.237365, 3.786013, 0.342005], [0.480338, 0.134344, 1.830129], [2.182452, 2.814638, 1.797345], [1.054111, 1.567682, 4.026596], [3.790304, 1.059318, 3.327819], [1.561386, 4.292911, 4.026993], [4.297579, 3.784548, 3.328217], [4.871352, -0.132114, 5.524684], [3.169238, 2.537592, 5.557467], [-0.0, 0.0, 0.0], [2.675, 2.675, 0.0], [0.000845, 0.001115, 3.677406], [2.675845, 2.676115, 3.677406], [2.722329, -0.274464, 1.826804], [-0.053732, 2.392417, 1.827789], [2.629362, 0.276694, 5.528009], [0.055422, 2.959813, 5.527024]]}}], "superlattice": {"thicknesses_A": {"BiAlO₃": 20.8, "YAl₀.₇₅Ga₀.₂₅O₃": 23.9}, "atoms_held": [1, 3, 6, 8, 11, 14, 17, 20, 23, 26, 29, 31, 34, 36, 39, 42, 45, 48, 51, 53, 56, 59, 63, 66, 70, 73, 76, 79, 82, 85, 89, 92, 95, 98, 102, 105, 108, 111, 115, 118], "structure_before_relaxing_A": {"symbols": ["O", "O", "O", "O", "O", "O", "O", "O", "O", "O", "O", "O", "O", "O", "O", "O", "O", "O", "O", "O", "O", "O", "O", "O", "O", "O", "O", "O", "O", "O", "O", "O", "O", "Al", "Al", "Al", "Al", "Al", "Al", "Al", "Al", "Al", "Al", "Al", "Bi", "Bi", "Bi", "Bi", "Bi", "Bi", "Bi", "Bi", "Bi", "Bi", "Bi", "O", "O", "O", "O", "O", "O", "O", "O", "O", "O", "O", "O", "O", "O", "O", "O", "O", "O", "O", "O", "O", "O", "O", "O", "O", "O", "O", "O", "O", "O", "O", "O", "O", "O", "O", "O", "O", "O", "O", "Al", "Al", "Al", "Al", "Al", "Al", "Al", "Al", "Al", "Al", "Ga", "Ga", "Ga", "Y", "Y", "Y", "Y", "Y", "Y", "Y", "Y", "Y", "Y", "Y", "Y", "Y"], "cell": [[5.35, 0.0, 0.0], [0.0, 5.35, 0.0], [0.005492, 0.007248, 44.667872]], "positions": [[1.181051, 1.504866, 44.415581], [1.175559, 1.497619, 7.298519], [1.175559, 1.497619, 14.84933], [3.850559, 1.177381, 7.803102], [3.850559, 1.177381, 15.353913], [1.504933, 4.179866, 44.415581], [1.499441, 4.172619, 7.298519], [1.499441, 4.172619, 14.84933], [4.174441, 3.852381, 7.803102], [4.174441, 3.852381, 15.353913], [0.338958, 0.077203, 1.887703], [0.338958, 0.077203, 9.438514], [0.338958, 0.077203, 16.989325], [2.336042, 2.752203, 1.887703], [2.336042, 2.752203, 9.438514], [2.336042, 2.752203, 16.989325], [1.175559, 1.497619, 4.027697], [1.175559, 1.497619, 11.578508], [1.175559, 1.497619, 19.129319], [3.850559, 1.177381, 3.523114], [3.850559, 1.177381, 11.073925], [3.850559, 1.177381, 18.624736], [1.499441, 4.172619, 4.027697], [1.499441, 4.172619, 11.578508], [1.499441, 4.172619, 19.129319], [4.174441, 3.852381, 3.523114], [4.174441, 3.852381, 11.073925], [4.174441, 3.852381, 18.624736], [5.011042, 5.272797, 5.663108], [5.011042, 5.272797, 13.213919], [3.013958, 2.597797, 5.663108], [3.013958, 2.597797, 13.213919], [3.013958, 2.597797, 20.76473], [-0.0, -0.0, 0.0], [5.35, 5.35, 7.550811], [5.35, 5.35, 15.101622], [2.675, 2.675, 7.550811], [2.675, 2.675, 15.101622], [5.35, 5.35, 3.775405], [5.35, 5.35, 11.326216], [5.35, 5.35, 18.877027], [2.675, 2.675, 3.775405], [2.675, 2.675, 11.326216], [2.675, 2.675, 18.877027], [2.707446, 5.155784, 1.887703], [2.707446, 5.155784, 9.438514], [2.707446, 5.155784, 16.989325], [5.317554, 2.480784, 1.887703], [5.317554, 2.480784, 9.438514], [5.317554, 2.480784, 16.989325], [2.642554, 0.194216, 5.663108], [2.642554, 0.194216, 13.213919], [0.032446, 2.869216, 5.663108], [0.032446, 2.869216, 13.213919], [0.032446, 2.869216, 20.76473], [1.113057, 1.564545, 22.261428], [1.114747, 1.566775, 29.616241], [1.116437, 1.569005, 36.971054], [3.78833, 1.108572, 22.949929], [3.79002, 1.110802, 30.304742], [3.79171, 1.113032, 37.659555], [3.787908, 1.108014, 0.346495], [1.562515, 4.242543, 22.256939], [1.564205, 4.244773, 29.611752], [1.565895, 4.247003, 36.966565], [4.237787, 3.786571, 22.945439], [4.239477, 3.788801, 30.300252], [4.241167, 3.791031, 37.655065], [4.237365, 3.786013, 0.342005], [0.48076, 0.134902, 24.433563], [0.48245, 0.137132, 31.788376], [0.48414, 0.139362, 39.143189], [2.182874, 2.815196, 24.400779], [2.184564, 2.817426, 31.755592], [2.186254, 2.819656, 39.110405], [1.054533, 1.56824, 26.63003], [1.056223, 1.57047, 33.984843], [1.057913, 1.5727, 41.339656], [3.790726, 1.059876, 25.931253], [3.792416, 1.062106, 33.286066], [3.794106, 1.064336, 40.640879], [1.561808, 4.293469, 26.630427], [1.563498, 4.295699, 33.98524], [1.565188, 4.297929, 41.340053], [4.298001, 3.785106, 25.931651], [4.299691, 3.787336, 33.286464], [4.301381, 3.789566, 40.641277], [4.870084, 5.216214, 20.773305], [4.871774, 5.218444, 28.128118], [4.873464, 5.220674, 35.482931], [4.875154, 5.222904, 42.837744], [3.16966, 2.53815, 28.160901], [3.17135, 2.54038, 35.515714], [3.17304, 2.54261, 42.870527], [5.350422, 5.350558, 22.603434], [5.352112, 5.352788, 29.958247], [5.353802, 5.355018, 37.31306], [2.675422, 2.675558, 22.603434], [2.677112, 2.677788, 29.958247], [2.678802, 2.680018, 37.31306], [2.675, 2.675, 0.0], [5.351267, 5.351673, 26.28084], [5.352957, 5.353903, 33.635653], [5.354647, 5.356133, 40.990466], [2.676267, 2.676673, 26.28084], [2.677957, 2.678903, 33.635653], [2.679647, 2.681133, 40.990466], [2.722751, 5.076094, 24.430238], [2.724441, 5.078324, 31.785051], [2.726131, 5.080554, 39.139864], [5.29669, 2.392975, 24.431223], [5.29838, 2.395205, 31.786036], [5.30007, 2.397435, 39.140849], [2.628094, 0.275022, 20.77663], [2.629784, 0.277252, 28.131443], [2.631474, 0.279482, 35.486256], [2.633164, 0.281712, 42.841069], [0.055844, 2.960371, 28.130458], [0.057534, 2.962601, 35.485271], [0.059224, 2.964831, 42.840084]]}, "structure_after_relaxing_A": {"symbols": ["O", "O", "O", "O", "O", "O", "O", "O", "O", "O", "O", "O", "O", "O", "O", "O", "O", "O", "O", "O", "O", "O", "O", "O", "O", "O", "O", "O", "O", "O", "O", "O", "O", "Al", "Al", "Al", "Al", "Al", "Al", "Al", "Al", "Al", "Al", "Al", "Bi", "Bi", "Bi", "Bi", "Bi", "Bi", "Bi", "Bi", "Bi", "Bi", "Bi", "O", "O", "O", "O", "O", "O", "O", "O", "O", "O", "O", "O", "O", "O", "O", "O", "O", "O", "O", "O", "O", "O", "O", "O", "O", "O", "O", "O", "O", "O", "O", "O", "O", "O", "O", "O", "O", "O", "O", "Al", "Al", "Al", "Al", "Al", "Al", "Al", "Al", "Al", "Al", "Ga", "Ga", "Ga", "Y", "Y", "Y", "Y", "Y", "Y", "Y", "Y", "Y", "Y", "Y", "Y", "Y"], "cell": [[5.35, 0.0, 0.0], [0.0, 5.35, 0.0], [0.005492, 0.007248, 44.667872]], "positions": [[1.141208, 1.548887, 44.34171], [1.175559, 1.497619, 7.298519], [1.17877, 1.496529, 14.85431], [3.850559, 1.177381, 7.803102], [3.859693, 1.187103, 15.362282], [1.540614, 4.223273, 44.338979], [1.499441, 4.172619, 7.298519], [1.49337, 4.167063, 14.843518], [4.174441, 3.852381, 7.803102], [4.176932, 3.852674, 15.355375], [0.353306, 0.072753, 1.874743], [0.338958, 0.077203, 9.438514], [0.346676, 0.073453, 17.001211], [2.320948, 2.744585, 1.877494], [2.336042, 2.752203, 9.438514], [2.327814, 2.756869, 17.000669], [1.186829, 1.483996, 4.035815], [1.175559, 1.497619, 11.578508], [1.196726, 1.486313, 19.168401], [3.851846, 1.179819, 3.519442], [3.850559, 1.177381, 11.073925], [3.836173, 1.161927, 18.627555], [1.487396, 4.158926, 4.03635], [1.499441, 4.172619, 11.578508], [1.547952, 4.218237, 19.184334], [4.172333, 3.854471, 3.520501], [4.174441, 3.852381, 11.073925], [4.18478, 3.84939, 18.604529], [5.011519, 5.273126, 5.663031], [5.011042, 5.272797, 13.213919], [3.012877, 2.598174, 5.663275], [3.013958, 2.597797, 13.213919], [3.051112, 2.549576, 20.748476], [-0.005372, 0.016822, -0.008968], [5.35, 5.35, 7.550811], [5.355253, 5.34852, 15.106677], [2.675, 2.675, 7.550811], [2.6728, 2.679781, 15.105765], [5.354275, 5.351621, 3.773876], [5.35, 5.35, 11.326216], [5.349675, 5.353197, 18.892215], [2.670123, 2.677565, 3.775746], [2.675, 2.675, 11.326216], [2.684457, 2.684465, 18.883429], [2.712839, 5.187016, 1.897262], [2.707446, 5.155784, 9.438514], [2.710832, 5.168995, 17.014901], [5.310862, 2.507778, 1.893874], [5.317554, 2.480784, 9.438514], [5.308863, 2.485648, 16.966766], [2.638853, 0.192699, 5.665786], [2.642554, 0.194216, 13.213919], [0.035327, 2.868195, 5.664304], [0.032446, 2.869216, 13.213919], [0.054724, 2.860882, 20.736671], [1.155784, 1.521951, 22.300532], [1.114747, 1.566775, 29.616241], [1.116117, 1.569165, 36.970165], [3.80916, 1.123352, 22.923818], [3.79002, 1.110802, 30.304742], [3.79133, 1.113473, 37.659302], [3.798219, 1.127936, 0.277312], [1.583828, 4.250988, 22.268775], [1.564205, 4.244773, 29.611752], [1.565723, 4.247077, 36.965628], [4.226928, 3.799813, 22.938067], [4.239477, 3.788801, 30.300252], [4.240794, 3.791566, 37.654825], [4.223653, 3.807216, 0.274267], [0.473647, 0.124068, 24.435575], [0.48245, 0.137132, 31.788376], [0.484328, 0.140032, 39.141382], [2.188604, 2.815136, 24.397029], [2.184564, 2.817426, 31.755592], [2.185286, 2.820487, 39.108897], [1.05168, 1.56925, 26.623614], [1.056223, 1.57047, 33.984843], [1.056008, 1.574057, 41.337975], [3.790065, 1.05975, 25.923734], [3.792416, 1.062106, 33.286066], [3.791604, 1.063195, 40.641052], [1.562407, 4.293338, 26.629747], [1.563498, 4.295699, 33.98524], [1.566323, 4.300071, 41.338947], [4.299192, 3.782295, 25.929955], [4.299691, 3.787336, 33.286464], [4.304003, 3.788103, 40.641807], [4.912752, 5.287118, 20.751926], [4.871023, 5.218518, 28.126515], [4.873464, 5.220674, 35.482931], [4.887501, 5.23145, 42.826161], [3.169077, 2.536836, 28.158985], [3.17135, 2.54038, 35.515714], [3.157527, 2.551689, 42.862064], [5.36149, 5.3335, 22.599603], [5.352112, 5.352788, 29.958247], [5.353782, 5.355362, 37.312207], [2.681656, 2.672719, 22.589899], [2.677112, 2.677788, 29.958247], [2.678335, 2.68046, 37.312354], [2.674665, 2.690994, 0.007594], [5.349719, 5.348624, 26.278711], [5.352957, 5.353903, 33.635653], [5.35731, 5.356389, 40.987123], [2.677226, 2.679728, 26.276736], [2.677957, 2.678903, 33.635653], [2.675884, 2.68146, 40.98809], [2.720235, 5.084525, 24.415359], [2.724441, 5.078324, 31.785051], [2.726502, 5.080652, 39.139567], [5.298465, 2.389914, 24.432496], [5.29838, 2.395205, 31.786036], [5.298714, 2.39746, 39.140103], [2.643511, 0.243002, 20.733834], [2.628859, 0.277328, 28.129152], [2.631474, 0.279482, 35.486256], [2.63735, 0.278656, 42.842601], [0.056101, 2.959696, 28.12908], [0.057534, 2.962601, 35.485271], [0.051916, 2.960573, 42.838732]]}}, "run_times": ["r²SCAN relaxation of a strained layer in the DFT code, 4 runs (20 atoms): 37 to 64 s each on 16 vCPUs (AMD EPYC, Intel Xeon).", "r²SCAN bands and permittivity of a strained layer in the DFT code, 2 runs (20 atoms): 58 to 77 s each on 16 vCPUs (Intel Xeon).", "r²SCAN, HSE06, dielectric-dependent hybrid and spin–orbit levels of a strained layer in the DFT code, 2 runs (20 atoms): 90 to 170 s each on 16 vCPUs (Intel Xeon).", "r²SCAN relaxation of the superlattice (120 atoms): 115 s on 16 vCPUs (Intel Xeon)."]}